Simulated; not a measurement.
{"formula": "LiPbBiCl6", "space_group": "P-31c", "property": "effective masses", "method": {"name": "r²SCAN+rVV10 without spin–orbit coupling or phonons, as the bare bands' conductivity masses, averaged over each edge's carriers at 300 K", "program": "The DFT code and BoltzTraP2 26.3.1", "known_error": "Without spin–orbit coupling, masses in compounds of Tl, Pb, Bi, Po or At can be far off, and in our tests on two lead chalcogenides were about four times the measured ones or more."}, "notes": ["A carrier's mass is the harmonic mean over directions.", "The distance to the next band is the least at one k-point, among the states within 0.1 eV of the edge.", "Spin–orbit coupling on its heavy atoms can change the masses markedly.", "The remaining notes are on the crystal's structure and ground state.", "Without spin–orbit coupling, the gap in r²SCAN+rVV10 of a compound of Pb, Bi or Po can be far wider than the real one, as it is in PbTe and Bi₂Te₃.", "With spin–orbit coupling a gap in r²SCAN+rVV10 is usually too narrow, so it needn't be nearer the real one than the gap without."], "structure": {"cell": {"a": 6.731, "c": 12.445}, "sites": [["Li", "2c", "1/3", "2/3", 0.25], ["Pb", "2b", 0, 0, 0], ["Bi", "2d", "2/3", "1/3", 0.25], ["Cl", "12i", 0.0174, 0.3645, 0.1298]], "relaxed_in": "r²SCAN+rVV10", "starting_structure": "a calculated one from the Alexandria database"}, "values": {"electron_mass_mₑ": 0.97, "electron_masses_by_direction_mₑ": {"in the ab plane": 1.1, "along c": 0.79}, "electron_density_of_states_mass_mₑ": 2.2, "effective_density_of_conduction_states_at_300_K_per_cm3": 8.3e+19, "conduction_bottom_at": "Γ", "distance_to_the_next_conduction_band_eV": 0.0, "hole_mass_mₑ": 0.85, "hole_density_of_states_mass_mₑ": 0.81, "effective_density_of_valence_states_at_300_K_per_cm3": 1.8e+19, "valence_top_at": "Γ", "distance_to_the_next_valence_band_eV": 0.4}, "ground_state": {"method": "r²SCAN+rVV10", "program": "dft", "energy_above_hull_meV_per_atom": 25, "magnetic_order": "none"}, "run_times": {"this_property": ["r²SCAN+rVV10 single point with band energies, 6 runs (18 atoms, 32 k-points): from 5 s (bands at 24 k-points) to 96 s (bands at 320 k-points) on 16 vCPUs, summing to 2.6 min.", "BoltzTraP2, band interpolation and Boltzmann transport (18 atoms, 8 bands, 454 irreducible k-points): 35 s on 4 vCPUs (AMD EPYC).", "Together these used 44 vCPU-minutes."]}}